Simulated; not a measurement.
{"title": "A matched pair for the selective deposition of Ru: Ru(EtCp)₂, with hexyne as the inhibitor, on TiN(100) and on Si₃N₄", "precursor": "Ru(EtCp)₂ [bis(ethylcyclopentadienyl)ruthenium]", "inhibitor": "hexyne [3-hexyne]", "co-reactant": "H₂ [hydrogen]", "series": ["Selective deposition: each precursor, after hexyne [3-hexyne], on two surfaces. The first is bare TiN(100), and the second is amorphous Si₃N₄ with 4.3 NH₂ and 4.3 NH per nm²", "Selective deposition: Ru(EtCp)₂ [bis(ethylcyclopentadienyl)ruthenium], after each inhibitor, on two surfaces. The first is bare TiN(100), and the second is amorphous Si₃N₄ with 4.3 NH₂ and 4.3 NH per nm²"], "method": "Plane-wave PAW DFT, on periodic slabs. Learned potentials quenched any glass and proposed the poses and paths, and r²SCAN+rVV10 refined the lowest, so it gives the structures, bond lengths and charges. The other functionals' energies are single points on those structures, with hybrids only where the slab has a gap. A lower pose or path may exist, and only a few sorts of first reaction were searched. On a layer those were up to three sorts at what is left of the surface, and one attack on the inhibitor.", "known_errors": "Such calculations failed our test of whether they predict a measured selectivity. A kinetic rule, which we fixed beforehand, turned their energies into a call of growth on one surface, on the other, or with no selectivity. It was right for 22 of 50 published cases (44%), where always saying “no selectivity” is right for 25. Of the 25 selective cases it got 6 and had 3 backwards, and it called 9 of the other 25 selective. Where all the functionals agreed it was right for 19 of 38. On 24 further cases it got 11, as does that same guess. This tests the slabs, the energies and that rule together, and says nothing of any one energy's accuracy. The simpler comparisons of rates that are given here weren't tested themselves, and neither they nor the methods' agreement should be read as a forecast of whether or where a film grows. Each surface is one small, ideal patch, which is taken to stay as it is. A rate is that of the most reactive site that was found, however scarce, so a face with few such sites can seem as reactive as one with many. Steps, grain boundaries, dirt, later reactions, the precursor's decomposition in the gas and the growth of nuclei are left out, so a ratio of first steps' rates isn't a film's selectivity. This method's transition states missed our check against measurements: r²SCAN+rVV10 put 18 of 19, mostly of small molecules on silicon and metals, lower against the gas than experiments do, and was off by 0.38 eV on average (76% of their mean size, or 3.7 decades in a rate at 250 °C), and rev-vdW-DF2 by 0.30 eV (59%). A second check judged r²SCAN+rVV10's mean errors by pass marks that we fixed beforehand. Its measurements are mostly of small molecules, and its desorptions mostly of weakly bound ones, near 200 K. The 55 free-energy barriers to desorption from metals were 22% off, mostly too high, which passes, but is no better than guessing one value for all (rev-vdW-DF2 was 30% off, mostly too low, and misses). Without Au and Ag r²SCAN+rVV10's error is 32%, which would miss. The 31 on bare oxides and graphite were 18% off, which passes (rev-vdW-DF2 was 29% off, and misses). The 20 prefactors of desorption were 1.5 decades off, mostly too high, which only just passes, but is no better than guessing one value for all. The 16 free-energy barriers to a first reaction on metals were 26% off, mostly too low, which misses (rev-vdW-DF2 was 26% off, mostly too low, and misses). The 14 free-energy barriers to a layer's decomposition on metals were 51% off, mostly too high, which misses, and is no better than guessing one value for all (rev-vdW-DF2 was 50% off, and misses). The worst was four times too high, in a perfect layer that left its fragments no free site, and 3 more layers gave no value. The 10 chances that a precursor reacts at a collision were 4.2 decades off, too high in 8, which misses, and is no better than guessing one value for all (rev-vdW-DF2 was 4.0 decades off, too high in 8, and misses). About half of those references are our estimates from the dose that saturates a face, whereas the calculation is for its best site. The 12 chances that H₂ or CH₄ reacts at a collision with a metal were 1.6 decades off, too high in 12, which passes (rev-vdW-DF2 was 1.0 decades off, too high in 10, and passes). The 43 full layers' densities were 27% off, which misses. On metals the outcome was right for 42 of 43 molecules that react on heating, and 18 of 27 that leave whole, which misses. Another 5 of its slowest cases hadn't ended. No rate was checked for a precursor of Mo, Ru or Hf, on a native oxide, or for any precursor on a layer. The Si₃N₄ slab isn't in its lowest form. The values here count from the slab as it was prepared, unless they say otherwise.", "definitions": "Energies are electronic ones, in eV, with no zero-point term. A binding energy, a top and a reaction energy count from the surface and the molecule apart, and are negative where they lie lower. A reaction's top is its highest saddle, or what stands in for one, and its products may lie higher still. Its barrier is that top above the whole molecule's bound state, as it's given. No barrier was searched between that state and the gas or a path's start, so the desorption barrier is taken as the binding's size. A reaction's values are those of the site where its path was followed, and its product may lie lower at another. A table of the fastest reaction's rates takes each method's own fastest at each temperature. But on a layer each reaction's way in from the gas was followed too, and gives the top where it's the harder step. A layer's loss counts from the intact layer, with any co-reactant apart. It's that of one of the better-held molecules, so a weaker one may go sooner, and the last ones later. A method that has no value for it is given r²SCAN+rVV10's in the fates. Those and the uptakes are a freshly dosed layer's, before any co-reactant. A star marks what is bound to the surface, and ·H a molecule or ligand that has taken up a hydrogen.", "rates": {"about": "Rates are by transition-state theory, from each named method's energies on r²SCAN+rVV10's structures, with a value for each temperature. The spread is the range of the methods' logarithms. rev-vdW-DF2 and optB88-vdW are close kin, so their agreement shows little. Gases are ideal, with their translation, rigid rotation, symmetry number and spin. Calculated vibrations are r²SCAN+rVV10's harmonic ones, of the whole molecule and of the surface's light atoms that it engages. A small imaginary one counts as real, and any under 50 cm⁻¹ is raised to that. Estimated vibrations come from a rule of ours, which turns a gas's rigid motions into soft vibrations and is fitted to calculated ones, so their prefactors are only typical ones. On 919 calculated states, most of them outside that fit, it misses the free energy's thermal part by 12% on average (about 13-fold in a rate at 280 °C), and by far more with bulky ligands, so it's shifted to match a like calculated state where there is one. For a bulky precursor that is bonded or reacting on an insulator's layer, that shift instead comes from fits of ours to how tightly its structure is held, made on about 4,000 calculated states. With each face left out in turn, they miss those states' thermal part by 5% on average (about threefold in a rate at 250 °C). They're less sure in the most crowded states, and at a top that is no saddle. On a conductor's layer the same fits are used, and are less sure, since they were made on insulators. They're corrected there by half of their mean miss on the clean face, for that precursor or else for others. Every site is taken to cover 0.2 nm², to match the calculated one, to ignore its neighbours and to trap each molecule that strikes it while it's empty. Desorption follows from that by detailed balance. “At once” marks a constant over kT/h, about 10¹³ s⁻¹, where this theory fails and no spread is given. A reaction's rate is how fast an unreacted site is converted for good, if that were its only reaction. A product can fall back until its by-product leaves, or until a further step uses it up, which is assumed to take a second. Only the time that a site spends unreacted is counted, so a rate can exceed that step's. A layer's group that leaves as a molecule counts as lost only once it's in the gas. An H atom that splits off an arriving molecule on a metal is assumed not to return. The rate includes the wait for a molecule, so it can't exceed the collisions, and methods that all reach that limit may still differ on the barrier. Tunnelling, other conformers and a weakly bound molecule's free gliding are left out, so the spread isn't the whole error. These are single steps on an ideal face, and not rates of growth.", "celsius": [150, 250, 350], "pressures_Pa": {"precursor": 10, "inhibitor": 100, "co-reactant": 100}}, "surfaces": {"TiN(100)": {"is": "bare TiN(100)", "work_function_eV": {"r²SCAN+rVV10": 2.79}}, "Si₃N₄": {"is": "amorphous Si₃N₄ with 4.3 NH₂ and 4.3 NH per nm²", "note": "This is one patch of 1.2 nm² of one glass, whose sites differ from each other and from other patches'. Its top has tetrahedra that share an edge, which may be unusually reactive.", "slab's_band_edges_from_the_vacuum_eV": {"r²SCAN+rVV10": {"highest_filled": -4.53, "lowest_empty": -0.76}, "HSE06-D3(BJ)": {"highest_filled": -5.15, "lowest_empty": -0.75}}}}, "precursor_on_the_clean_surfaces": {"TiN(100)": {"cell": "1.16 nm², 104 atoms before the gas, 3×3 k-points and 510 eV", "doubts": ["Some of these results are doubtful; see the notes after them."], "whole_molecule": {"held_by": "no bond or hydrogen bond, going by distances", "shortest_distances_Å": {"its C to the face's Ti": 2.78}, "bader_charge_of_the_bound_molecule_e": -0.08, "binding_energy_eV": {"r²SCAN+rVV10": -1.09, "rev-vdW-DF2": -0.86, "optB88-vdW": -1.1, "spread": "0.24 eV (22%)"}, "vibrations": "calculated", "desorption": {"log10_prefactor_per_second_at_250_C": 17.9, "log10_rate_constant_per_second": {"r²SCAN+rVV10": [5.9, 8.2, 9.8], "rev-vdW-DF2": [8.6, 10.4, 11.6], "optB88-vdW": [5.8, 8.2, 9.7], "spread": [2.8, 2.2, 1.9]}}}, "fastest_reaction_by_r²SCAN+rVV10_at_250_C": {"equation": "Ru(EtCp)₂ → C₁₄H₁₇Ru* + H*, by C–H scission, on the face's metal atoms", "doubts": ["Some of these results are doubtful; see the notes after them."], "sort": "scission of one of its C–H bonds on the face's metal atoms", "lengths_at_its_top_Å": {"C–H, parting": 2.07}, "bader_charge_of_the_gas's_atoms_at_its_end_e": -1.14, "barrier_eV": {"r²SCAN+rVV10": 1.41, "rev-vdW-DF2": 1.35, "optB88-vdW": 1.31, "spread": "0.10 eV (7%)"}, "top_eV": {"r²SCAN+rVV10": 0.33, "rev-vdW-DF2": 0.49, "optB88-vdW": 0.21, "spread": "0.28 eV (85%)"}, "reaction_energy_eV": {"r²SCAN+rVV10": -0.68, "rev-vdW-DF2": -0.2, "optB88-vdW": -0.58, "spread": "0.48 eV (71%)"}, "vibrations": "calculated", "log10_prefactor_per_second_at_250_C": 13.2, "notes_on_the_results": {"doubts": ["By r²SCAN+rVV10 at 250 °C its H could return within a second, so its rate holds only if that H is carried off.", "On its path the molecule comes near its periodic image, so the values include that contact.", "Its reaction energy is that of a lower form of the product, to which no way was calculated."]}}, "log10_rate_of_the_fastest_reaction_per_site_per_second": {"r²SCAN+rVV10": [-3.4, -2.9, -2.6], "rev-vdW-DF2": [-5.3, -4.5, -3.9], "optB88-vdW": [-2.0, -1.8, -1.6], "spread": [3.3, 2.7, 2.3]}, "other_reactions": [{"equation": "Ru(EtCp)₂ → C₁₄H₁₇Ru* + H*, by C–H scission, with the H going to the face's N", "doubts": ["Some of these results are doubtful; see the notes after them."], "r²SCAN+rVV10": {"top_eV": -0.11, "reaction_energy_eV": -0.38}, "notes_on_the_results": {"doubts": ["At 250 °C its product mostly falls back.", "On its path the molecule comes near its periodic image, so the values include that contact."]}}, {"equation": "Ru(EtCp)₂ → Ru(EtCp)* + EtCp*", "r²SCAN+rVV10": {"top_eV": 1.11, "reaction_energy_eV": -1.98}}], "notes_on_the_results": {"doubts": ["The program warned of the electronic state or energy of the bound molecule (density in vacuum)."]}}, "Si₃N₄": {"cell": "1.16 nm², 105 atoms before the gas, 1×1 k-points and 510 eV", "doubts": ["Some of these results are doubtful; see the notes after them."], "whole_molecule": {"held_by": "no bond or hydrogen bond, going by distances", "shortest_distances_Å": {"its H to the face's Si": 2.65}, "bader_charge_of_the_bound_molecule_e": -0.01, "binding_energy_eV": {"r²SCAN+rVV10": -0.91, "rev-vdW-DF2": -0.8, "optB88-vdW": -1.08, "HSE06-D3(BJ)": -1.05, "ωB97M-V": -1.04, "spread": "0.28 eV (31%)"}, "vibrations": "calculated", "desorption": {"log10_prefactor_per_second_at_250_C": 17.6, "log10_rate_constant_per_second": {"r²SCAN+rVV10": [8.0, 9.8, 11.0], "rev-vdW-DF2": [9.3, 10.9, 12.0], "optB88-vdW": [6.0, 8.2, 9.7], "HSE06-D3(BJ)": [6.3, 8.5, 9.9], "ωB97M-V": [6.5, 8.6, 10.0], "spread": [3.3, 2.7, 2.3]}}}, "fastest_reaction_by_r²SCAN+rVV10_at_250_C": {"equation": "N–H* + Ru(EtCp)₂ → N–Ru(EtCp)* + EtCpH", "doubts": ["Some of these results are doubtful; see the notes after them."], "sort": "exchange of its EtCp with the face's N–H", "lengths_at_its_top_Å": {"N–H, parting": 1.43, "H–C, forming": 1.29, "Ru–N, forming": 2.11}, "barrier_eV": {"r²SCAN+rVV10": 2.53, "rev-vdW-DF2": 2.42, "optB88-vdW": 2.37, "HSE06-D3(BJ)": 2.73, "ωB97M-V": 3.03, "spread": "0.66 eV (26%)"}, "top_eV": {"r²SCAN+rVV10": 1.61, "rev-vdW-DF2": 1.62, "optB88-vdW": 1.29, "HSE06-D3(BJ)": 1.68, "ωB97M-V": 1.99, "spread": "0.70 eV (43%)"}, "reaction_energy_with_the_by_product_in_the_gas_eV": {"r²SCAN+rVV10": 1.74, "rev-vdW-DF2": 1.67, "optB88-vdW": 1.47, "HSE06-D3(BJ)": 1.69, "ωB97M-V": 1.82, "spread": "0.35 eV (20%)"}, "desorption_barrier_of_the_by_product_eV": {"r²SCAN+rVV10": 0.66, "rev-vdW-DF2": 0.56, "optB88-vdW": 0.74, "HSE06-D3(BJ)": 0.54, "ωB97M-V": 0.48, "spread": "0.26 eV (39%)"}, "vibrations": "calculated", "log10_prefactor_per_second_at_250_C": 12.3, "notes_on_the_results": {"doubts": ["A stretch of its way has no located saddle, and a higher one may lie there.", "A path with a saddle 0.18 eV lower was passed over, for its poorer product or its other stages."]}}, "log10_rate_of_the_fastest_reaction_per_site_per_second": {"r²SCAN+rVV10": [-20.0, -16.4, -14.0], "rev-vdW-DF2": [-20.1, -16.5, -14.1], "optB88-vdW": [-16.2, -13.4, -11.4], "HSE06-D3(BJ)": [-20.8, -17.1, -14.5], "ωB97M-V": [-24.4, -20.1, -17.0], "spread": [8.2, 6.7, 5.6]}, "notes_on_the_results": {"doubts": ["The bound molecule comes within 2.7 Å of its periodic image, so its energy includes that contact."]}}}, "inhibitor_on_the_clean_surfaces": {"TiN(100)": {"cell": "1.16 nm², 104 atoms before the gas, 3×3 k-points and 510 eV", "whole_molecule": {"held_by": "2 bonds between its C and the face's Ti", "shortest_distances_Å": {"its C to the face's Ti": 2.04}, "its_most_stretched_bond": "C–C, by 9%", "bader_charge_of_the_bound_molecule_e": -0.81, "binding_energy_eV": {"r²SCAN+rVV10": -1.14, "rev-vdW-DF2": -0.75, "optB88-vdW": -0.95, "spread": "0.39 eV (34%)"}, "vibrations": "calculated", "desorption": {"log10_prefactor_per_second_at_250_C": 17.9, "log10_rate_constant_per_second": {"r²SCAN+rVV10": [4.8, 7.4, 9.0], "rev-vdW-DF2": [9.4, 11.1, 12.2], "optB88-vdW": [7.0, 9.1, 10.5], "spread": [4.6, 3.7, 3.2]}}}, "fastest_reaction_by_r²SCAN+rVV10_at_250_C": {"equation": "hexyne → C₆H₉* + H*, by C–H scission, on the face's metal atoms", "doubts": ["Some of these results are doubtful; see the notes after them."], "sort": "scission of one of its C–H bonds on the face's metal atoms", "lengths_at_its_top_Å": {"C–H, parting": 1.64}, "bader_charge_of_the_gas's_atoms_at_its_end_e": -1.1, "barrier_eV": {"r²SCAN+rVV10": 1.34, "rev-vdW-DF2": 1.21, "optB88-vdW": 1.23, "spread": "0.13 eV (10%)"}, "top_eV": {"r²SCAN+rVV10": 0.21, "rev-vdW-DF2": 0.46, "optB88-vdW": 0.28, "spread": "0.25 eV (119%)"}, "reaction_energy_eV": {"r²SCAN+rVV10": -0.83, "rev-vdW-DF2": -0.46, "optB88-vdW": -0.69, "spread": "0.37 eV (45%)"}, "vibrations": "calculated", "log10_prefactor_per_second_at_250_C": 13.6, "notes_on_the_results": {"doubts": ["By r²SCAN+rVV10 at 250 °C its H could return within a second, so its rate holds only if that H is carried off.", "Its reaction energy is that of a lower form of the product, to which no way was calculated."]}}, "log10_rate_of_the_fastest_reaction_per_site_per_second": {"r²SCAN+rVV10": [-0.8, 0.0, 0.2], "rev-vdW-DF2": [-3.1, -2.4, -1.8], "optB88-vdW": [-1.0, -0.6, -0.4], "spread": [2.3, 2.4, 2.0]}, "other_reactions": [{"equation": "hexyne → C₆H₁₀*, with new covalent bonds", "r²SCAN+rVV10": {"top_eV": -0.08, "reaction_energy_eV": -0.85}, "notes_on_the_results": {"doubts": ["At 250 °C its product mostly falls back."]}}, {"equation": "hexyne → C₆H₉* + H*, by C–H scission, with the H going to the face's N", "r²SCAN+rVV10": {"top_eV": 0.12, "reaction_energy_eV": -0.33}, "notes_on_the_results": {"doubts": ["At 250 °C its product mostly falls back."]}}]}, "Si₃N₄": {"cell": "1.16 nm², 105 atoms before the gas, 1×1 k-points and 510 eV", "whole_molecule": {"held_by": "no bond or hydrogen bond, going by distances", "shortest_distances_Å": {"its C to the face's H": 2.4}, "bader_charge_of_the_bound_molecule_e": 0.0, "binding_energy_eV": {"r²SCAN+rVV10": -0.74, "rev-vdW-DF2": -0.69, "optB88-vdW": -0.89, "HSE06-D3(BJ)": -0.83, "ωB97M-V": -0.82, "spread": "0.20 eV (27%)"}, "vibrations": "calculated", "desorption": {"log10_prefactor_per_second_at_250_C": 16.9, "log10_rate_constant_per_second": {"r²SCAN+rVV10": [9.3, 10.7, 11.7], "rev-vdW-DF2": [9.9, 11.2, 12.1], "optB88-vdW": [7.5, 9.3, 10.5], "HSE06-D3(BJ)": [8.3, 9.9, 11.0], "ωB97M-V": [8.4, 10.0, 11.1], "spread": [2.4, 1.9, 1.6]}}}, "fastest_reaction_by_r²SCAN+rVV10_at_250_C": {"equation": "N–H* + hexyne → N–(hexyne·H)*", "doubts": ["Some of these results are doubtful; see the notes after them."], "sort": "addition of the face's N–H across its C≡C bond", "lengths_at_its_top_Å": {"N–H, parting": 1.05, "H–C, forming": 1.93, "C–N, forming": 1.87}, "bader_charge_of_the_gas's_atoms_at_its_end_e": 0.39, "barrier_eV": {"r²SCAN+rVV10": 1.89, "rev-vdW-DF2": 1.79, "optB88-vdW": 1.88, "HSE06-D3(BJ)": 1.98, "ωB97M-V": 2.16, "spread": "0.37 eV (20%)"}, "top_eV": {"r²SCAN+rVV10": 1.15, "rev-vdW-DF2": 1.1, "optB88-vdW": 0.99, "HSE06-D3(BJ)": 1.15, "ωB97M-V": 1.34, "spread": "0.35 eV (30%)"}, "reaction_energy_eV": {"r²SCAN+rVV10": -1.73, "rev-vdW-DF2": -1.67, "optB88-vdW": -1.76, "HSE06-D3(BJ)": -1.84, "ωB97M-V": -1.67, "spread": "0.17 eV (10%)"}, "vibrations": "calculated", "log10_prefactor_per_second_at_250_C": 11.1, "notes_on_the_results": {"doubts": ["Its reaction energy is that of a lower form of the product, to which no way was calculated."]}}, "log10_rate_of_the_fastest_reaction_per_site_per_second": {"r²SCAN+rVV10": [-15.0, -12.3, -10.4], "rev-vdW-DF2": [-14.4, -11.8, -10.0], "optB88-vdW": [-13.1, -10.7, -9.0], "HSE06-D3(BJ)": [-15.0, -12.3, -10.4], "ωB97M-V": [-17.3, -14.0, -11.8], "spread": [4.2, 3.3, 2.8]}, "other_reactions": [{"equation": "hexyne → C₆H₁₀*, with new covalent bonds", "doubts": ["Some of these results are doubtful; see the notes after them."], "r²SCAN+rVV10": {"top_eV": 1.26, "reaction_energy_eV": -1.77}, "notes_on_the_results": {"doubts": ["Bonds changed as its surface was relaxed, so that may differ from its description.", "Its reaction energy is that of a lower form of the product, to which no way was calculated."]}}]}}, "inhibitor_layers": {"TiN(100)": {"form": "a layer of C₆H₉ from hexyne, held by C–Ti bonds (hexyne → C₆H₉* + ½ H₂)", "doubts": ["Some of these results are doubtful; see the notes after them."], "molecules_in_the_cell": 5, "molecules_per_nm2": 2.8, "height_Å": 5.1, "bonds_to_the_face": {"C–Ti": {"for_each_molecule": 2.0, "mean_Å": 2.38}}, "share_of_the_face_hidden_from_above": 0.89, "widest_opening_from_above_Å": 1.5, "widest_opening_with_one_missing_Å": 4.6, "energy_of_adding_the_first_eV": {"r²SCAN+rVV10": -0.92, "rev-vdW-DF2": -0.7, "optB88-vdW": -0.86, "spread": "0.22 eV (24%)"}, "notes_on_the_results": {"doubts": ["The program warned of the cell with 1 molecule (density in vacuum).", "The program warned of the cell with 2 molecules (density in vacuum).", "The program warned of the cell with 3 molecules (density in vacuum).", "The program warned of the cell with 4 molecules (density in vacuum).", "The program warned of the cell with 5 molecules (density in vacuum).", "The program warned of the cell with 6 molecules (density in vacuum).", "The program warned of the layer with a hole (density in vacuum)."]}}, "Si₃N₄": {"no_layer": "No layer was built, since by r²SCAN+rVV10 the whole molecule leaves within a second even at 100 °C, and no reaction that was found would leave a lasting product within an hour at 1 kPa and up to 400 °C."}}, "precursor_on_a_full_layer": {"TiN(100)": {"cell": "1.78 nm², with 235 atoms in the slab and its layer, 2×2 k-points and a cutoff of 510 eV", "whole_molecule": {"held_by": "no bond or hydrogen bond, going by distances", "shortest_distances_Å": {"its Ru to an inhibitor's H": 2.93}, "height_of_its_Ru_above_the_undisturbed_layer's_highest_heavy_atom_Å": 1.8, "bader_charge_of_the_bound_molecule_e": 0.01, "binding_energy_eV": {"r²SCAN+rVV10": -0.76, "rev-vdW-DF2": -0.66, "optB88-vdW": -0.92, "spread": "0.26 eV (34%)"}, "vibrations": "estimated", "desorption": {"log10_prefactor_per_second_at_250_C": 18.2, "log10_rate_constant_per_second": {"r²SCAN+rVV10": [10.5, 12.0, 13.0], "rev-vdW-DF2": [11.7, 13.0, "at once"], "optB88-vdW": [8.6, 10.5, 11.7], "spread": [3.1, 2.5, null]}}}, "reactions": "No attack on the inhibitor was searched, since none of the usual sorts suits it and this precursor. The clean face's reaction Ru(EtCp)₂ → Ru(EtCp)* + EtCp* wasn't searched here. The clean face's reaction Ru(EtCp)₂ → C₁₄H₁₇Ru* + H*, by C–H scission, with the H going to the face's N wasn't searched here. The products of scission of one of its C–H bonds on the face's metal atoms didn't keep their bonds as DFT relaxed them."}}, "precursor_on_a_layer_with_one_molecule_missing": {"TiN(100)": {"cell": "1.78 nm², with 220 atoms in the slab and its layer, 2×2 k-points and a cutoff of 510 eV", "not_searched": ["No attack on the inhibitor was searched, since none of the usual sorts suits it and this precursor.", "The clean face's reaction Ru(EtCp)₂ → Ru(EtCp)* + EtCp* wasn't searched here.", "The clean face's reaction Ru(EtCp)₂ → C₁₄H₁₇Ru* + H*, by C–H scission, with the H going to the face's N wasn't searched here."], "whole_molecule": {"held_by": "no bond or hydrogen bond, going by distances", "shortest_distances_Å": {"its H to the face's Ti": 2.81}, "height_of_its_Ru_above_the_undisturbed_layer's_highest_heavy_atom_Å": 0.2, "bader_charge_of_the_bound_molecule_e": -0.02, "binding_energy_eV": {"r²SCAN+rVV10": -1.06, "rev-vdW-DF2": -0.9, "optB88-vdW": -1.23, "spread": "0.33 eV (31%)"}, "vibrations": "estimated", "desorption": {"log10_prefactor_per_second_at_250_C": 18.2, "log10_rate_constant_per_second": {"r²SCAN+rVV10": [7.0, 9.2, 10.6], "rev-vdW-DF2": [8.9, 10.7, 11.9], "optB88-vdW": [4.9, 7.5, 9.2], "spread": [4.0, 3.2, 2.7]}}}, "fastest_reaction_by_r²SCAN+rVV10_at_250_C": {"equation": "Ru(EtCp)₂ → C₁₄H₁₇Ru* + H*, by C–H scission, on the face's metal atoms", "doubts": ["Some of these results are doubtful; see the notes after them."], "sort": "scission of one of its C–H bonds on the face's metal atoms", "lengths_at_its_top_Å": {"C–H, parting": 1.68}, "barrier_eV": {"r²SCAN+rVV10": 1.86, "rev-vdW-DF2": 1.93, "optB88-vdW": 1.9, "spread": "0.07 eV (4%)"}, "top_eV": {"r²SCAN+rVV10": 0.81, "rev-vdW-DF2": 1.03, "optB88-vdW": 0.67, "spread": "0.36 eV (44%)"}, "reaction_energy_eV": {"r²SCAN+rVV10": -0.01, "rev-vdW-DF2": 0.39, "optB88-vdW": -0.07, "spread": "0.46 eV"}, "vibrations": "estimated", "log10_prefactor_per_second_at_250_C": 12.8, "notes_on_the_results": {"doubts": ["By r²SCAN+rVV10 at 250 °C its H could return within a second, so its rate holds only if that H is carried off."]}}, "log10_rate_of_the_fastest_reaction_per_site_per_second": {"r²SCAN+rVV10": [-10.2, -8.5, -7.4], "rev-vdW-DF2": [-12.8, -10.7, -9.2], "optB88-vdW": [-8.6, -7.2, -6.3], "spread": [4.2, 3.5, 2.9]}}}, "comparison": {"about": "These are calculated steps on ideal slabs, and no forecast of whether or where a film grows, even where the methods agree. A rule that we built on such steps called 22 of 50 published cases of selective deposition rightly (44%), where always saying “no selectivity” gets 25. What follows comes from the same states as the rates above. The precursor's uptake is how often an empty site gains it for at least a second. Where the bound molecule stays that long, every collision is assumed to count, less any that a calculated saddle before that state turns back. Otherwise it's the collisions times the chance of its likeliest reaction that leaves its central atom there. It has a range where a product can fall back or carry that atom off, or where the whole molecule, if it ignored its neighbours, would fill most sites but leaves within a second, as the further step that uses that state up takes a second or no time. Where r²SCAN+rVV10 has a by-product leave within that second, its calculated exit is the further step, and gives no range. By our own criterion the inhibitor stays where a lone molecule takes the layer's form within 100 s at 100 Pa, and then can't return to the gas within a second. A form that loses an H to a metal, or an acidic one to a bare metallic nitride's N or a metal's adsorbed O (whose hop to the metal is assumed), stays instead unless it's over 0.2 eV uphill in free energy, with that H adsorbed or gone as H₂ at 0.1 Pa, and always where we lack the H's energy. The layer is then taken to be complete, unless heat removes one of its molecules, or takes one over the top of a scission on a metal (other than a β hydrogen's), within a second, which may only thin it, and the precursor then has no rate. Nor has it where a form that wouldn't last crosses such a top, or loses one of two fragments other than H, sooner than it returns to the gas. Otherwise, where no form stays the surface is taken to be clean, though a few molecules may still break there, and where only another form does, whose layer wasn't calculated, the precursor has no rate. A layer is full by our own cut-off on what a further molecule gains, and a missing molecule's site is as it was before the inhibitor came. Further bonds, cross-links and reactions of a molecule's leftover ligands are left out, and only a few sorts of loss were searched. A form that has given off a by-product is assumed not to return, though on a hydroxylated oxide it might, by taking a neighbouring OH's proton.", "the_inhibitor's_fate": {"TiN(100)": {"note": "These leave out its decomposition, which has no calculated rate.", "r²SCAN+rVV10": ["stays unless it decomposes", "stays unless it decomposes", "stays unless it decomposes"], "rev-vdW-DF2": ["reacts too slowly to stay", "reacts too slowly to stay", "stays but may not fill its layer"], "optB88-vdW": ["stays unless it decomposes", "stays unless it decomposes", "stays unless it decomposes"]}, "Si₃N₄": {"r²SCAN+rVV10": ["reacts too slowly to stay", "reacts too slowly to stay", "reacts too slowly to stay"], "rev-vdW-DF2": ["reacts too slowly to stay", "reacts too slowly to stay", "reacts too slowly to stay"], "optB88-vdW": ["reacts too slowly to stay", "reacts too slowly to stay", "reacts too slowly to stay"], "HSE06-D3(BJ)": ["reacts too slowly to stay", "reacts too slowly to stay", "reacts too slowly to stay"], "ωB97M-V": ["reacts too slowly to stay", "reacts too slowly to stay", "reacts too slowly to stay"]}}, "log10_of_the_precursor's_uptake_on_TiN(100)_over_that_on_Si₃N₄": {"without the inhibitor": {"r²SCAN+rVV10": ["16.6 to 21.8", "13.5 to 17.7", "11.4 to 15.0"], "rev-vdW-DF2": ["14.8 to 18.7", "12.1 to 15.2", "10.2 to 12.9"], "optB88-vdW": ["14.2 to 17.1", "11.6 to 13.9", "9.8 to 11.8"], "spread": [4.7, 3.8, 3.2]}}, "at_250_C": {"the inhibitor": "By r²SCAN+rVV10, on TiN(100) the inhibitor stays unless it decomposes, and on Si₃N₄ it reacts too slowly to stay. On TiN(100) the layer's form lasts only if the H that it loses is carried off. On TiN(100) no rate is given for the layer's loss by heat or H₂. By rev-vdW-DF2, on TiN(100) it reacts too slowly to stay.", "without the inhibitor": "By r²SCAN+rVV10, on TiN(100) the precursor is taken up by reacting (Ru(EtCp)₂ → C₁₄H₁₇Ru* + H*, by C–H scission, on the face's metal atoms), at about 10^-3 s⁻¹, or at about 10^1 s⁻¹ if the product of another path (Ru(EtCp)₂ → C₁₄H₁₇Ru* + H*, by C–H scission, with the H going to the face's N), which can fall back, is used up at once. On TiN(100) that holds only if the H that it loses doesn't return. On Si₃N₄ the precursor is taken up by reacting (N–H* + Ru(EtCp)₂ → N–Ru(EtCp)* + EtCpH), at under 10^-10 s⁻¹. On Si₃N₄ part of that reaction's way has no calculated top, so the rate may be too high. On Si₃N₄ that reaction may have an easier way than the one that is given, so the rate may be too low. Its calculated uptake is at least tenfold faster on TiN(100) by all 3 methods."}}, "run_times": {"about": "Measured hours of all the calculations that this pair draws on, most of which other records share. A card is a GPU.", "programs": ["dft", "dft", "PET-MAD-S 1.6.0", "simple-dftd3 1.7"], "r²SCAN+rVV10": {"core_hours": 1535.05, "card_hours": 0.33}, "rev-vdW-DF2": {"core_hours": 127.78}, "optB88-vdW": {"core_hours": 128.64}, "HSE06-D3(BJ)": {"core_hours": 1.09, "card_hours": 0.07}, "ωB97M-V": {"core_hours": 1.87, "card_hours": 0.12}, "searches, and other runs": {"core_hours": 509.13, "card_hours": 0.17}}}